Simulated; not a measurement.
{"formula": "Ti3Fe2Rh", "space_group": "P4/mmm", "property": "magnetic ordering temperature, exchange couplings and magnons", "method": {"name": "r²SCAN linear response, with a classical Monte Carlo", "program": "The DFT code and UppASD 6.0.2"}, "notes": ["The spins are turned slightly, with all the electrons free to relax, and the energy is mapped on E = −Σ J e·e over pairs of unit vectors, so a positive J favours parallel spins.", "The Curie–Weiss temperature is much rougher than an ordering temperature, and can have the wrong sign where couplings compete.", "A coupling's neighbours are the number of such pairs that an atom of its first site has, on average.", "An element's sites are numbered as they come in the structure.", "The remaining notes are on the crystal's structure and ground state.", "r²SCAN can give a metal moments that are too large, or that the real one lacks, and can choose the wrong order."], "caution": "Some of these results are doubtful; see the notes after them.", "values": {"curie_temperature_K": 752, "mean_field_temperature_K": 941, "curie_weiss_temperature_K": 941, "model_keeps_the_order": true, "magnon_bandwidth_meV": 489, "mean_spins_by_hirshfeld_partitioning_μB": {"Fe": 1.42}, "chief_couplings": [{"pair": "Fe–Fe", "distance_Å": 3.01, "neighbours": 4, "J_meV": 30.5}, {"pair": "Fe–Fe", "distance_Å": 3.04, "neighbours": 1, "J_meV": 29.4}, {"pair": "Fe–Fe", "distance_Å": 4.25, "neighbours": 4, "J_meV": 3.8}, {"pair": "Fe–Fe", "distance_Å": 4.27, "neighbours": 4, "J_meV": 3.5}, {"pair": "Fe–Fe", "distance_Å": 6.01, "neighbours": 4, "J_meV": 8.7}, {"pair": "Fe–Fe", "distance_Å": 6.09, "neighbours": 1, "J_meV": 11.4}, {"pair": "Fe–Fe", "distance_Å": 9.13, "neighbours": 2, "J_meV": 4.7}]}, "structure": {"cell": {"a": 3.006, "c": 9.128}, "sites": [["Ti", "1a", 0, 0, 0], ["Ti", "2g", 0, 0, 0.321], ["Fe", "2h", 0.5, 0.5, 0.1665], ["Rh", "1d", 0.5, 0.5, 0.5]], "relaxed_in": "r²SCAN", "starting_structure": "a calculated one from the Alexandria database"}, "ground_state": {"method": "r²SCAN", "program": "dft", "energy_above_hull_meV_per_atom": 0, "magnetic_order": "ferrimagnetic"}, "notes_on_the_results": {"notes": ["In this calculation it is a metal. The moments on Ti1 (0.86 μB) and Ti2 (0.57 μB) count as induced, and not as spins. Induced moments are by Hirshfeld's partitioning. The spins of Fe are given the atoms' own moments, by Hirshfeld's partitioning, since the DFT code's figure for the moment that turns with each is much smaller, or of the other sign. The magnons depend on that choice, and are rough.", "All of one atom's couplings add up to: Fe +243 meV. The model fades them out between 12 and 24 Å, and each sum is of the faded ones, though the chief couplings are given whole.", "In the model this order is stable against every small turn, so no spiral, canting or other order lies lower.", "The magnons are from linear spin-wave theory without anisotropy, and the stiffness D of ħω = Dq² is 3290 meV Å². That is an exchange stiffness A of 14 pJ/m. The stiffness is for the crystal's own net moment, which is 0.31 times the sum of the model's spins. With the two so far apart, neither stiffness is given as a value. The higher magnons would be broadened by the electrons' spin flips.", "The response is on a k-mesh of 1,024 points, with a smearing of 0.1 eV.", "A metal's distant couplings converge slowly. In our test on 142 metals of up to 16 atoms, by the force theorem, a k-mesh 1.5 times as fine, with the couplings faded out by 36 Å, changed the mean-field temperature by a median 1%. It changed those stiffnesses and magnon speeds that we would give as values by a median 3%, and one in ten by over 14%, and it reversed the order's stability against small turns in 9 of the metals."]}, "run_times": {"this_property": ["r²SCAN single point (6 atoms, 243 k-points, spin-polarised, light settings): 8 s on 4 vCPUs (AMD EPYC).", "r²SCAN single point with exchange couplings (6 atoms, 1,024 k-points, spin-polarised): 4.4 min on 4 vCPUs (Intel Xeon).", "UppASD, classical Heisenberg Monte Carlo temperature scan with the model's ground state and spin waves (2 spins and 1,413 couplings per cell, supercells of some thousands of spins): 4.9 min on 4 vCPUs (AMD EPYC).", "Together these used 38 vCPU-minutes."]}}